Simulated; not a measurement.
{"reaction": "[Sn(SO₄)(H₂O)₃] ⇌ [Sn(SO₄)(OH)(H₂O)₂]⁻ + H⁺", "what": "Loss of a proton from Sn(II) with 1 × sulfate, at a net charge of 0", "ligand": {"name": "sulfate", "as_a_neutral_molecule": "H₂SO₄", "SMILES_without_its_movable_protons,_and_with_its_donors_numbered": "[O-:1]S([O-:2])(=[O:3])=[O:4]"}, "about": "An equilibrium in water at 25 °C and infinite dilution, of the sort that decides what wet etches, cleans and polishes dissolve and keep in solution. A complex here has one central atom, and is given in its lowest form found, with whatever number of bound waters that has. Ions and ligands are crossed to fill series, so many of these species would really precipitate, polymerise or react further, or form too slowly to be seen, and none of that is considered.", "series": ["Loss of a proton from M(II) with 1 × sulfate, at a net charge of 0", "Loss of a proton from Sn(II) with 1 × L, at a net charge of 0", "Loss of a proton from Sn(II) with n × sulfate, at a net charge of +2 − 2n", "Loss of a proton from Sn(II) with 1 × sulfate, at a net charge of q"], "method": {"solvent": "There are two models of the water, both inside a continuum. The fuller one gives each solute 12 explicit outer waters, beyond any that are bound to its centre. The other has no outer waters. The continuum has no hydrogen bonds, and hydrates small or highly charged ions too weakly, so without outer waters a reaction that neutralises charge is often too favourable by many powers of ten.", "structures": "The learned potential OrbMol-v2, with a cheap continuum and corrections from DFT, searched the number of bound waters, the donors, the protons' places, the shape and the conformation. The lowest forms were then relaxed in B3LYP-D4 by PySCF, in C-PCM water with SMD's radii, with def2-SVP on H to F, def2-TZVP on heavier atoms (less the main groups' f functions), and diffuse functions on N, chalcogens and halogens. They were ranked by their free energy in ωB97M-V, the main method, less 8 kJ/mol for each bound water, which is our estimate of its gain from outer waters. The lowest was given outer waters, as were any close second and any likely form with one or two more bound waters, which may last only among outer ones. The lowest of those was then taken, by that method and the potential's vibrations, or by DFT's own where those were in doubt. It's used in every method. The model with no outer waters uses the form from which that cluster was begun, which needn't be its own lowest. Except under its clusters, a species is described below as it is with no outer waters.", "outer_waters": "The learned potential searched about 250 arrangements of the outer waters on that form, and B3LYP-D4 relaxed the whole of the likeliest cluster in which the solute keeps its protons and ligands. Its vibrations are from one-sided differences of DFT's forces, less the potential's estimate of their anharmonic error. A solute X has the chemical potential of X(H₂O)₁₂, less that of (H₂O)₁₂ at a twelfth of the liquid's concentration. One minimum so stands for the liquid's many arrangements. Bound waters may come off as it relaxes, which leaves more than 12 outer ones, and those further ones are subtracted at water's own chemical potential. The solute's conformation isn't searched again among the waters, so it may keep an inner hydrogen bond that they would really open. A free ligand, or an ion with only water's ligands, usually has the mean of two or three independent searches. Any CCSD(T) value with outer waters is ωB97M-V's, plus what CCSD(T) changes in the reaction without them, in which each proton is for this counted as H₃O⁺ less H₂O. There is none if a species has another form among the waters.", "free_energies": "All methods share the terms for nuclear motion: a rigid rotor with B3LYP-D4's unscaled harmonic vibrations, from differences of its forces, with Grimme's free-rotor entropy for modes under about 100 cm⁻¹. Small imaginary wavenumbers, which waters' nearly free turns often give, count as real. The terms include the spin's multiplicity and the symmetry number, which for a complex and its clusters is that of its donors on the nearest ideal polyhedron, halved if it's chiral and its ligand isn't. A linear complex has the whole molecule's, if that is larger. Other forms, conformers and orbital degeneracy aren't counted. Solutes are at 1 mol/L, and water is the pure liquid.", "energies": "Final energies are single points by PySCF, in the def2-TZVPD basis with density fitting, in SMD's continuum of water at 25 °C, with SMD18's radii for Br and I and at least 2 Å for each metal. Elements past Kr have def2's scalar-relativistic core potentials, and there is no other relativity, no spin–orbit coupling and no counterpoise correction. The second continuum is C-PCM, with 1.2 times the van der Waals radii (1.32 Å for H, and at least 2.4 Å for metals) and no surface tensions. The values in a vacuum are on the same structures. There most ions with two or more negative charges don't bind their last electrons, which only the basis holds in. CCSD(T) is a composite estimate of its basis limit in a vacuum, with ωB97M-V's solvation energy added: Hartree–Fock in quadruple zeta, MP2's correlation extrapolated from triple and quadruple zeta (both by PySCF), and Psi4's DLPNO-CCSD(T) less its local MP2 in triple zeta, with its normal cut-offs, but for a tight one on pairs and looser ones on triples. The bases are jun-cc-pV(n+d)Z for H, B to F and Al to Cl, cc-pwCVnZ for the d block, and aug-cc-pwCVnZ less its highest diffuse shell for the heavier p block, with core potentials from Cu on. The d block's outer cores and the heavier p block's d shells are correlated, and other cores are frozen. On 14 small reactions of ours, the local approximation was 0.014 eV (0.6% of their mean size) from canonical CCSD(T) on average, and at most 0.04 eV (3%), and bound every complex a little too weakly.", "water": "With outer waters, a water molecule's chemical potential is the step from (H₂O)₁₂ to (H₂O)₁₃, by the means of about 16 searches of each. Without them, it's that of one molecule in the continuum, at 55.34 mol/L.", "protons": "With outer waters, the proton's chemical potential is calculated, as the step from (H₂O)₁₂ to H⁺(H₂O)₁₂. Without them it isn't calculated: its hydration free energy is −1112.5 kJ/mol, which Tissandier and colleagues derived from measurements (as given by Kelly, Cramer and Truhlar, J. Phys. Chem. B 111, 408).", "properties": "Charges, spins and Wiberg's bond orders are of ωB97M-V's orbitals in SMD, in intrinsic atomic orbitals that are built on the free atoms' Hartree–Fock orbitals. The frontier levels are that calculation's too, where the lowest empty one is often a diffuse state, and the dipole is about the centre of mass.", "tests": "Of 464 species that were searched again with twice the starts, 13 came out over 14 kJ/mol lower with outer waters, which is 2.5 powers of ten in a constant, and 13 as much higher. The largest fall was 25 kJ/mol. Of 925 searches of outer waters on ions that had several, 1 ended over 25 kJ/mol above their middle one, or the lower of two. Such a stray is left out, but wouldn't be noticed in a complex with a ligand, which nearly always has only one. In 189 reactions with no outer waters, ωB97M-V/def2-QZVPPD was 2.9 kJ/mol from the main method on average (4.2% of their free energies' mean size). In 189 reactions with no outer waters, ωB97M-V by Psi4 was 0.9 kJ/mol from the main method on average (1.3% of their free energies' mean size).", "runs": "The runs below include those on rival forms, whose warnings needn't apply to the forms that are used."}, "results": [{"model": "with 12 outer waters", "equation": "[Sn(SO₄)(H₂O)₃] ⇌ [Sn(SO₄)(OH)(H₂O)₂]⁻ + H⁺", "known_error": "Against 183 pKa values of complexes and oxoacids that were measured, or follow from measured constants, ωB97M-V's values with 12 outer waters were 1.6 powers of ten off on average (26% of their mean size), with a mean error of −0.3. The other methods' average misses were: PBE0-D3(BJ) 2.2, r²SCAN-D4 2.6, CCSD(T) 2.1 (on 81). Between like-charged cases that differ only in the ion or the ligand, the 1548 changes were off by 55% of their measured mean size, and 90% of the 1221 of a power of ten or more had the right sign. Within one oxidation state, the 563 changes were off by 80% of their measured mean size, and 85% of the 362 of a power of ten or more had the right sign. The check of ωB97M-V, whose marks were 2 powers of ten, 50% and 85%, was missed. For the 50 with this case's charges, the mean error was −1.0, with a standard deviation of 2.2. For the 5 with this ion, the mean error was −0.6, with a standard deviation of 1.8. Too few have this ligand to give an error for those.", "scatter": "Independent searches of one solute's outer waters scatter by about 6 kJ/mol, which here is a standard deviation of about 1.4 in the value.", "pKa": {"ωB97M-V": 3.2, "PBE0-D3(BJ)": 2.0, "r²SCAN-D4": 1.5, "CCSD(T)": 3.4}, "agreement": "The 4 methods agree in sign, and span 1.9, or 59% of ωB97M-V's value. They share the structures and the model of the water, whose errors aren't in that spread."}, {"model": "with no outer waters", "equation": "[Sn(SO₄)(H₂O)₃] ⇌ [Sn(SO₄)(OH)(H₂O)₂]⁻ + H⁺", "known_error": "Against 184 pKa values of complexes and oxoacids that were measured, or follow from measured constants, ωB97M-V's values with no outer waters were 3.7 powers of ten off on average (61% of their mean size), with a mean error of −1.6. The other methods' average misses were: PBE0-D3(BJ) 3.7, r²SCAN-D4 3.6, LC-ωPBE-D3(BJ) 3.8, CCSD(T) 4.3 (on 98). Between like-charged cases that differ only in the ion or the ligand, the 1583 changes were off by 91% of their measured mean size, and 87% of the 1256 of a power of ten or more had the right sign. Within one oxidation state, the 564 changes were off by 118% of their measured mean size, and 85% of the 363 of a power of ten or more had the right sign. The check of ωB97M-V, whose marks were 2 powers of ten, 50% and 85%, was missed. For the 51 with this case's charges, the mean error was −1.4, with a standard deviation of 3.9. For the 5 with this ion, the mean error was −3.4, with a standard deviation of 1.6. Too few have this ligand to give an error for those.", "pKa": {"ωB97M-V": 2.8, "PBE0-D3(BJ)": 6.3, "r²SCAN-D4": 4.4, "LC-ωPBE-D3(BJ)": 5.6, "CCSD(T)": 4.6}, "agreement": "The 5 methods agree in sign, and span 3.5, or 125% of ωB97M-V's value. They share the structures and the model of the water, whose errors aren't in that spread.", "in_another_continuum": {"ωB97M-V in C-PCM": 0.8}}], "free_energy's_parts_kJ_per_mol": {"ωB97M-V energy in a vacuum": 1268.5, "ωB97M-V SMD solvation": -93.0, "the protons' cited hydration": -1112.5, "B3LYP-D4 nuclear motion, with spin and symmetry": -46.9, "total with no outer waters": 16.0, "ωB97M-V change to the model with outer waters": 2.2, "total with 12 outer waters": 18.2}, "species": [{"species": "[Sn(SO₄)(H₂O)₃]", "spin": "singlet", "coordination_number": 4, "shape": "distorted seesaw", "bonds_to_the_centre": [{"donor": "sulfuryl O of SO₄", "B3LYP-D4_lengths_Å": [2.179], "ωB97M-V_bond_orders": [0.48]}, {"donor": "H₂O", "B3LYP-D4_lengths_Å": [2.311, 2.467, 2.519], "ωB97M-V_bond_orders": [0.36, 0.27, 0.23]}], "ωB97M-V_charges_e": {"Sn": 1.22, "SO₄": -1.52, "H₂O, on average": 0.1}, "most_positive_proton": {"on": "O", "ωB97M-V_charge_e": 0.432, "B3LYP-D4_bond_length_Å": 0.973}, "ωB97M-V_levels_eV": {"highest filled": -10.157, "lowest empty": 0.493}, "ωB97M-V_dipole_D": 19.37, "ωB97M-V_SMD_solvation_energy_kJ_per_mol": -224.9, "CCSD_T1_diagnostic": 0.0152, "B3LYP-D4_zero_point_energy_kJ_per_mol": 237.8, "symmetry_number": 1, "searched": {"relaxations by the learned potential": 660, "constitutions ranked by DFT": 52, "forms that DFT began to relax": 14}, "other_forms": [{"form": "[Sn(SO₄)(H₂O)₂]", "spin": "singlet", "shape": "trigonal pyramidal", "donors": {"sulfuryl O of SO₄": 1, "H₂O": 2}, "free_energy_above_it_with_no_outer_waters_kJ_per_mol": {"ωB97M-V": 1.3, "PBE0-D3(BJ)": -0.1, "r²SCAN-D4": 2.9, "LC-ωPBE-D3(BJ)": -2.0}}], "B3LYP-D4_harmonic_wavenumbers_cm⁻¹": "47 70 84 121 131 145 155 169 185 198 221 254 288 356 406 415 440 447 520 538 572 585 611 668 854 863 960 990 1079 1171 1578 1578 1582 3068 3297 3739 3766 3789 3818", "B3LYP-D4_atoms_Å": "Sn 0.000 0.000 0.000; O 1.601 -1.359 -0.581; S 1.558 -2.681 -1.375; O 2.932 -3.091 -1.631; O 0.820 -3.660 -0.547; O 0.816 -2.401 -2.631; O -1.077 -0.737 -1.907; O 1.199 1.277 -1.810; O -0.858 -2.134 0.894; H -1.924 -1.184 -1.737; H 1.398 0.732 -2.590; H -0.362 -2.855 0.421; H -1.800 -2.287 0.713; H 0.688 2.031 -2.151; H -0.474 -1.418 -2.337", "its_clusters_with_outer_waters": [{"hydrogen_bonds_given_to_the_outer_waters": 3, "hydrogen_bonds_taken_from_them": 5, "ωB97M-V_charge_on_them_e": 0.03, "B3LYP-D4_bonds_to_the_centre_Å": {"sulfuryl O of SO₄": [2.22], "H₂O": [2.287, 2.434, 2.492]}, "ωB97M-V_chemical_potential_less_that_with_no_outer_waters_kJ_per_mol": -4.1}], "the_first_cluster's_B3LYP-D4_atoms_Å": "Sn 0.000 0.000 0.000; O 1.865 -1.204 -0.038; S 2.206 -2.507 -0.753; O 3.634 -2.760 -0.587; O 1.373 -3.583 -0.186; O 1.858 -2.298 -2.192; O -0.374 -0.842 -2.093; O 1.522 1.443 -1.345; O -0.777 -2.158 0.814; H -1.216 -1.373 -2.245; H 2.078 0.964 -2.026; H -0.140 -2.853 0.536; H -1.677 -2.447 0.494; H 1.022 2.113 -1.839; H 0.387 -1.444 -2.318; O 3.001 0.063 -3.102; H 2.718 0.292 -4.021; H 2.603 -0.817 -2.920; O 1.436 -1.983 -6.576; H 1.737 -1.091 -6.298; H 0.454 -1.920 -6.508; O -1.125 -4.016 -4.218; H -0.133 -3.989 -4.359; H -1.453 -4.789 -4.701; O 6.965 -2.253 -3.677; H 6.398 -1.754 -3.039; H 7.751 -1.699 -3.789; O -1.301 -1.733 -6.028; H -1.355 -2.477 -5.395; H -1.167 -0.933 -5.474; O -3.169 -2.954 -0.111; H -3.058 -2.729 -1.065; H -3.905 -2.404 0.199; O -0.607 0.550 -4.510; H -0.516 0.196 -3.597; H -1.183 1.326 -4.435; O 1.919 0.594 -5.556; H 2.139 1.379 -6.079; H 0.991 0.722 -5.239; O 5.351 -0.895 -1.900; H 4.839 -1.563 -1.397; H 4.661 -0.427 -2.418; O 1.519 -3.807 -4.502; H 1.738 -3.331 -3.674; H 1.601 -3.134 -5.222; O -2.510 -2.264 -2.678; H -3.121 -1.770 -3.246; H -2.093 -2.948 -3.259; O -0.620 -5.090 -1.545; H -0.811 -4.701 -2.419; H 0.088 -4.533 -1.166"}, {"species": "[Sn(SO₄)(OH)(H₂O)₂]⁻", "spin": "singlet", "coordination_number": 4, "shape": "distorted seesaw", "bonds_to_the_centre": [{"donor": "sulfuryl O of SO₄", "B3LYP-D4_lengths_Å": [2.224], "ωB97M-V_bond_orders": [0.43]}, {"donor": "OH", "B3LYP-D4_lengths_Å": [2.077], "ωB97M-V_bond_orders": [0.66]}, {"donor": "H₂O", "B3LYP-D4_lengths_Å": [2.581, 2.597], "ωB97M-V_bond_orders": [0.21, 0.2]}], "ωB97M-V_charges_e": {"Sn": 1.11, "SO₄": -1.59, "OH": -0.63, "H₂O, on average": 0.06}, "most_positive_proton": {"on": "O", "ωB97M-V_charge_e": 0.417, "B3LYP-D4_bond_length_Å": 0.971}, "ωB97M-V_levels_eV": {"highest filled": -9.475, "lowest empty": 0.827}, "ωB97M-V_dipole_D": 14.36, "ωB97M-V_SMD_solvation_energy_kJ_per_mol": -318.0, "CCSD_T1_diagnostic": 0.0157, "B3LYP-D4_zero_point_energy_kJ_per_mol": 207.3, "symmetry_number": 1, "searched": {"relaxations by the learned potential": 220, "constitutions ranked by DFT": 20, "forms that DFT began to relax": 9}, "other_forms": [{"form": "[Sn(SO₄)(OH)(H₂O)]⁻", "spin": "singlet", "shape": "trigonal pyramidal", "donors": {"sulfuryl O of SO₄": 1, "H₂O": 1, "OH": 1}, "free_energy_above_it_with_no_outer_waters_kJ_per_mol": {"ωB97M-V": -8.8, "PBE0-D3(BJ)": -12.8, "r²SCAN-D4": -8.2, "LC-ωPBE-D3(BJ)": -13.1}}, {"form": "[Sn(SO₄)(OH)]⁻", "spin": "singlet", "shape": "trigonal pyramidal", "donors": {"sulfuryl O of SO₄": 2, "OH": 1}, "free_energy_above_it_with_no_outer_waters_kJ_per_mol": {"ωB97M-V": -9.4, "PBE0-D3(BJ)": -10.9, "r²SCAN-D4": -5.0, "LC-ωPBE-D3(BJ)": -13.6}}], "B3LYP-D4_harmonic_wavenumbers_cm⁻¹": "63 87 96 118 141 164 166 173 182 199 244 354 364 365 430 442 470 482 489 577 588 606 724 787 842 882 991 1080 1143 1593 1595 3407 3487 3722 3800 3800", "B3LYP-D4_atoms_Å": "Sn 0.000 0.000 0.000; O -1.367 -0.850 -1.535; S -1.510 -2.345 -1.856; O -0.142 -2.862 -2.102; O -2.109 -2.989 -0.664; O -2.366 -2.470 -3.035; O 0.880 -1.790 0.580; O -2.017 -1.001 1.261; O 1.398 -0.502 -2.130; H 0.803 -2.467 -0.115; H 2.332 -0.644 -1.910; H -1.750 -1.336 2.132; H -2.164 -1.805 0.705; H 1.034 -1.400 -2.306", "its_clusters_with_outer_waters": [{"hydrogen_bonds_given_to_the_outer_waters": 3, "hydrogen_bonds_taken_from_them": 8, "ωB97M-V_charge_on_them_e": -0.25, "B3LYP-D4_bonds_to_the_centre_Å": {"sulfuryl O of SO₄": [2.256], "OH": [2.107], "H₂O": [2.466, 2.65]}, "ωB97M-V_chemical_potential_less_that_with_no_outer_waters_kJ_per_mol": -9.0}], "the_first_cluster's_B3LYP-D4_atoms_Å": "Sn 0.000 0.000 0.000; O -1.410 -1.580 -0.778; S -1.562 -3.047 -0.374; O -0.227 -3.676 -0.443; O -2.082 -3.087 1.012; O -2.507 -3.657 -1.317; O 1.262 -1.515 0.741; O -1.645 -0.548 2.003; O 0.961 -0.455 -2.225; H 1.037 -2.377 0.336; H 1.916 -0.171 -2.192; H -1.200 -0.475 2.887; H -1.838 -1.502 1.857; H 0.944 -1.408 -2.520; O -0.006 1.956 -3.262; H -0.876 2.096 -2.817; H 0.234 1.028 -3.051; O -4.021 0.666 1.395; H -3.943 1.622 1.538; H -3.159 0.290 1.699; O -1.741 -3.311 -3.989; H -2.101 -2.463 -4.290; H -2.099 -3.426 -3.080; O -3.628 0.050 -1.283; H -3.857 0.271 -0.349; H -2.898 -0.599 -1.193; O 1.289 -2.332 3.325; H 0.653 -3.084 3.281; H 1.315 -1.998 2.389; O 3.823 -0.780 0.443; H 4.048 -0.275 1.238; H 2.883 -1.086 0.585; O 3.425 0.589 -1.914; H 3.633 0.193 -1.033; H 3.020 1.467 -1.728; O -0.662 -4.305 3.052; H -1.161 -3.935 2.287; H -0.321 -5.156 2.740; O -0.315 -0.437 4.368; H 0.184 0.386 4.478; H 0.352 -1.112 4.064; O -2.410 2.394 -1.984; H -2.848 1.536 -1.740; H -2.207 2.815 -1.135; O 0.856 -3.048 -2.953; H 0.599 -3.387 -2.069; H 0.022 -3.124 -3.471; O 1.965 2.957 -1.612; H 1.221 2.662 -2.198; H 1.584 2.962 -0.721"}], "run_times": ["a search by a learned potential (OrbMol-v2, with a cheap continuum), with single points by B3LYP-D4 in C-PCM water in PySCF (18 atoms): 180 s on 16 vCPUs (AMD EPYC).", "relaxation of the likeliest forms by B3LYP-D4 in C-PCM water, in PySCF, 4 runs (15 to 18 atoms): 199 to 561 s each on 8 vCPUs (AMD EPYC, Intel Xeon).", "a search by a learned potential (OrbMol-v2, with a cheap continuum), with single points and forces by B3LYP-D4 in C-PCM water in PySCF, 3 runs (15 to 18 atoms): 157 to 380 s each on 16 vCPUs (AMD EPYC, Intel Xeon).", "a search by a learned potential (OrbMol-v2, with a cheap continuum), with single points by B3LYP-D4 in C-PCM water in PySCF (3 atoms): 18 s on 8 vCPUs (AMD EPYC).", "relaxation of the likeliest forms by B3LYP-D4 in C-PCM water, in PySCF (3 atoms): 17 s on 4 vCPUs (AMD EPYC).", "vibrations by B3LYP-D4 in C-PCM water, in PySCF, 2 runs (3 to 8 atoms): 5 to 208 s each on 4 vCPUs (AMD EPYC).", "def2-TZVPD single points in PySCF, in four functionals in SMD water, and in ωB97M-V also in C-PCM and a vacuum, 9 runs (3 to 15 atoms): 11 to 376 s each on 4 vCPUs (AMD EPYC, Intel Xeon).", "vibrations by B3LYP-D4 in C-PCM water, in PySCF, 4 runs (11 to 15 atoms): 121 to 257 s each on 16 vCPUs (AMD EPYC).", "a search for forms with more bound waters by a learned potential (OrbMol-v2, with a cheap continuum), with single points by B3LYP-D4 in C-PCM water in PySCF, 2 runs (17 to 18 atoms): 39 to 63 s each on 8 vCPUs (AMD EPYC, Intel Xeon).", "a search of outer waters by a learned potential (OrbMol-v2, with a cheap continuum), 4 runs (47 to 53 atoms): 738 to 1,097 s each on 32 vCPUs (AMD EPYC, Intel Xeon).", "relaxation with outer waters by B3LYP-D4 in C-PCM water, in PySCF, 4 runs (47 to 53 atoms): 908 to 1,277 s each on 16 vCPUs (AMD EPYC).", "vibrations with outer waters by B3LYP-D4 in C-PCM water, in PySCF, 4 runs (50 to 51 atoms): 1,800 to 1,901 s each on 32 vCPUs (AMD EPYC, Intel Xeon).", "def2-TZVPD single points in PySCF, in three functionals in SMD water, 3 runs (47 to 51 atoms): 798 to 1,117 s each on 16 vCPUs (AMD EPYC, Intel Xeon).", "def2-TZVPD single points in PySCF, in three functionals in SMD water (53 atoms): 765 s on 32 vCPUs (AMD EPYC)."]}